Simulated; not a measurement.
{"formula": "MgTeO4", "space_group": "P2_1/c", "property": "refractive index and optical absorption", "method": {"name": "r²SCAN by independent particles, moved to HSE06's gap, without excitons, local fields, phonons or spin–orbit coupling", "program": "dft", "known_error": "In our tests on 54 crystals with direct gaps over 1.2 eV, it missed the refractive index measured below the gap by 3% on average, while Abbe numbers were about a quarter too high, and absorption near the edge was often only half the measured."}, "notes": ["If p, d or f levels of Te form a band edge, spin–orbit coupling mixes them, which can brighten a weak or forbidden transition, though not one that parity forbids, and can shrink the spread between polarisations.", "The onsets share the error of HSE06's gap. In our tests on 150 semiconductors to which it gave 1 to 4 eV, HSE06 missed the measured gap by 0.3 eV on average, and was up to about 1 eV too narrow in ionic ones.", "The remaining notes are on the crystal's structure and ground state.", "The gap in r²SCAN is typically 20 to 30% too narrow, by our tests."], "values": {"refractive_index_at_long_wavelengths": 1.89, "electronic_permittivity": 3.57, "refractive_index_at_589_nm": 1.93, "refractive_index_at_589_nm_by_polarisation": {"at 24° from c": 1.9, "along b": 1.92, "at 47° from a": 1.96}, "birefringence_at_long_wavelengths": 0.068, "birefringence_at_589_nm": 0.066, "abbe_number": 32, "onset_of_direct_absorption_at_1_per_μm_eV": 3.67, "onset_above_band_gap_eV": 0.37, "onset_of_direct_absorption_at_10_per_μm_eV": 5.01, "direct_absorption_at_589_nm_per_μm": 0, "efficiency_of_an_ideal_solar_cell_0.5_μm_thick_by_direct_absorption_percent": 0.6}, "structure": {"cell": {"a": 5.581, "b": 4.675, "c": 5.561, "beta": 112.76}, "sites": [["Mg", "2a", 0, 0, 0], ["Te", "2d", 0.5, 0, 0.5], ["O", "4e", 0.1787, 0.1785, 0.3665], ["O", "4e", 0.3539, 0.7196, 0.6717]], "relaxed_in": "r²SCAN", "starting_structure": "a calculated one from the Alexandria database"}, "ground_state": {"method": "r²SCAN", "program": "dft", "energy_above_hull_meV_per_atom": 0, "magnetic_order": "none"}, "notes_on_the_results": {"notes": ["Every transition is moved up by 1.12 eV, which makes the least direct gap 3.30 eV, as in HSE06. That is also its band gap.", "The transition across r²SCAN's least direct gap, at Γ, is forbidden or nearly so: its Kane energy 2|p|²/m is under 0.01 eV. The first transition at that point whose mean Kane energy is 1 eV or more lies 0.66 eV higher.", "Direct absorption that is under 1 per μm, but can still matter in a thick piece, begins at the least direct gap of 3.30 eV.", "Some polarisation reaches 1 per μm at 3.61 eV, and at 4.41 eV all of them do, a spread of 0.80 eV. The first polarisation lies at 17° from c and the last at 35° from a, 85° apart.", "Up to 10 eV, the mean ε₂, smoothed, has a peak of 2.0 at 6.4 eV."]}, "run_times": {"this_property": ["HSE06 single point (12 atoms, 64 k-points): 15 s on 16 vCPUs (AMD EPYC).", "r²SCAN single point with independent-particle optics, 2 runs (12 atoms, 120 k-points): 9 s (1 k-point for the optics, 17 empty bands) and 5.4 min (32 empty bands) on 4 vCPUs (AMD EPYC).", "Together these used 26 vCPU-minutes."]}}